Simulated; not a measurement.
{"formula": "InPS4", "space_group": "C2/m", "property": "effective masses", "method": {"name": "r²SCAN+rVV10 without spin–orbit coupling or phonons, as the bare bands' conductivity masses, averaged over each edge's carriers at 300 K", "program": "The DFT code and BoltzTraP2 26.3.1", "known_error": "In our tests against HSE06 with spin–orbit coupling, r²SCAN's mean masses were 8% off for the electrons of 12 semiconductors and 13% off for the holes of nine, which were mostly too light."}, "notes": ["The layers lie in the ab plane.", "A carrier's mass is the harmonic mean over directions.", "The distance to the next band is the least at one k-point, among the states within 0.1 eV of the edge.", "Coordinates of k are in the reciprocal axes of the conventional cell.", "The remaining notes are on the crystal's structure and ground state.", "The gap in r²SCAN+rVV10 is typically 20 to 30% too narrow, by our tests."], "caution": "Some of these results are doubtful; see the notes after them.", "values": {"electron_mass_mₑ": 0.64, "electron_masses_by_direction_mₑ": {"along b": 0.47, "at 5° from [10−1]": 0.68, "at 23° from the normal to the ab plane": 0.91}, "electron_mass_within_layers_mₑ": 0.57, "electron_density_of_states_mass_mₑ": 0.64, "effective_density_of_conduction_states_at_300_K_per_cm3": 1.3e+19, "conduction_bottom_at": "zone-boundary point k = (0, 0, 0.5)", "distance_to_the_next_conduction_band_eV": 0.71, "hole_mass_mₑ": 1.1, "hole_masses_by_direction_mₑ": {"at 17° from the normal to the bc plane": 0.68, "along b": 1.1, "at 17° from c": 3.3}, "hole_mass_within_layers_mₑ": 0.9, "hole_density_of_states_mass_mₑ": 3.7, "effective_density_of_valence_states_at_300_K_per_cm3": 1.8e+20, "valence_top_at": "near k = (0.09, 0.38, −0.1)", "distance_to_the_next_valence_band_eV": 0.11}, "structure": {"cell": {"a": 11.18, "b": 8.024, "c": 6.104, "beta": 93.38}, "sites": [["In", "4g", 0, 0.2462, 0], ["P", "4i", 0.2004, 0, 0.829], ["S", "4i", 0.1488, 0, 0.1489], ["S", "4i", 0.3855, 0, 0.7899], ["S", "8j", 0.1366, 0.2129, 0.6838]], "relaxed_in": "r²SCAN+rVV10", "starting_structure": "a calculated one from the Open Quantum Materials Database"}, "ground_state": {"method": "r²SCAN+rVV10", "program": "dft", "energy_above_hull_meV_per_atom": 13, "magnetic_order": "none"}, "notes_on_the_results": {"notes": ["HSE06 puts the valence top at zone-boundary point k = (1, 0, −0.5), so the holes' masses may differ from these.", "The remaining notes are on the crystal's structure and ground state.", "Another structure of this formula, a measured one (COD 2106498) in space group I-4, lies 12 meV per atom below the crystal."]}, "run_times": {"this_property": ["r²SCAN+rVV10 single point with band energies, 6 runs (12 atoms, 32 k-points): from 8 s (bands at 59 k-points) to 14 s (bands at 320 k-points) on 16 vCPUs (AMD EPYC), summing to 65 s.", "r²SCAN+rVV10 single point with band energies (12 atoms, 32 k-points, bands at 1 k-point): 8 s on 4 vCPUs (AMD EPYC).", "BoltzTraP2, band interpolation and Boltzmann transport (12 atoms, 4 bands, 733 irreducible k-points): 25 s on 4 vCPUs (Intel Xeon).", "Together these used 20 vCPU-minutes."]}}